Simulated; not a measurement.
{"formula": "ScZr6Zn", "space_group": "Amm2", "property": "electric field gradients and quadrupole couplings", "method": {"name": "r²SCAN", "program": "dft", "known_error": "In our tests on 74 crystals, 83 quadrupole couplings of various elements lay typically 10% from the measured ones, and within 25% four times in five, though small ones can be far off."}, "notes": ["The gradients are for atoms at rest. Vzz is the tensor's principal value of largest size. A coupling is the size of eQVzz/h, for the isotope's tabulated quadrupole moment Q (Stone, IAEA, INDC(NDS)-0833, 2021). A site's number counts its element's sites in the structure's order."], "caution": "Some of these results are doubtful; see the notes after them.", "structure": {"cell": {"a": 4.834, "b": 7.408, "c": 9.982}, "sites": [["Sc", "2a", 0, 0, 0], ["Zr", "2a", 0, 0, 0.4207], ["Zr", "2b", 0.5, 0, 0.2223], ["Zr", "4d", 0, 0.2012, 0.7107], ["Zr", "4e", 0.5, 0.2114, 0.5005], ["Zn", "2b", 0.5, 0, 0.7876]], "relaxed_in": "r²SCAN", "starting_structure": "a calculated one from the Alexandria database"}, "values": {"sites": {"Sc": {"Vzz_1e21_V_per_m2": -0.3, "asymmetry": 0.4, "Vzz_axis": "along a", "isotope": "45Sc", "quadrupole_coupling_size_MHz": 1.57, "highest_NQR_line_MHz": 0.331}, "Zr1": {"Vzz_1e21_V_per_m2": 6.93, "asymmetry": 0.54, "isotope": "91Zr", "quadrupole_coupling_size_MHz": 29.5, "highest_NQR_line_MHz": 8.41}, "Zr2": {"Vzz_1e21_V_per_m2": 1.58, "asymmetry": 0.22, "isotope": "91Zr", "quadrupole_coupling_size_MHz": 6.74, "highest_NQR_line_MHz": 2.0}, "Zr3": {"Vzz_1e21_V_per_m2": 5.48, "asymmetry": 0.16, "isotope": "91Zr", "quadrupole_coupling_size_MHz": 23.3, "highest_NQR_line_MHz": 6.97}, "Zr4": {"Vzz_1e21_V_per_m2": -3.47, "asymmetry": 0.33, "isotope": "91Zr", "quadrupole_coupling_size_MHz": 14.8, "highest_NQR_line_MHz": 4.34}, "Zn": {"Vzz_1e21_V_per_m2": -2.44, "asymmetry": 0.37, "isotope": "67Zn", "quadrupole_coupling_size_MHz": 7.21, "highest_NQR_line_MHz": 2.11}}}, "ground_state": {"method": "r²SCAN", "program": "dft", "energy_above_hull_meV_per_atom": 121, "magnetic_order": "none"}, "notes_on_the_results": {"notes": ["At Zr1, Zr2, Zr3, Zr4 and Zn, a coarser mesh of k-points may change the gradient by up to a quarter, or by 0.04 × 10²¹ V/m² where it is small."]}, "run_times": {"this_property": ["r²SCAN single point with electric field gradients, 2 runs (8 atoms): 24 s (1,100 k-points) and 28 s (2,178 k-points) on 16 vCPUs."]}}